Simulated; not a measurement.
{"formula": "FeAuZn", "space_group": "P4/nmm", "property": "Bader charges", "method": {"name": "r²SCAN, with Bader's analysis of the density", "program": "our DFT code", "known_error": "In our tests on over 100 crystals, our DFT code's and VASP's mean charges of an element differed by 0.01 e in the median, and by about 0.3 e at most, in perchlorates, where our DFT code's match a calculation with all the electrons."}, "notes": ["A Bader charge is not an oxidation state: in a salt it's usually smaller, and in an alloy it also counts how the atoms share the space.", "Our own script averages the atoms' charges, and gives any maximum of the density on a bond between two like atoms of a non-metal or metalloid to those atoms.", "Electrons between the atoms, as in an electride, count as an atom's unless the density has a maximum there.", "The values leave out spin–orbit coupling.", "The remaining notes are on the crystal's structure and ground state.", "r²SCAN puts the magnetic metals Cr, Fe and Co too low in energy beside many of their compounds, so one that has been made can seem unstable, most of all where that element is among its competing phases.", "r²SCAN can give a metal moments that are too large, or that the real one lacks, and can choose the wrong order."], "values": {"mean_charges_e": {"Fe": 0.1, "Au": -0.4, "Zn": 0.3}, "mean_basin_volumes_Å3": {"Fe": 12.3, "Au": 19.1, "Zn": 11.9}}, "structure": {"origin_choice": 2, "cell": {"a": 3.068, "c": 9.199}, "sites": [["Fe", "2c", 0.25, 0.25, 0.0618], ["Au", "2c", 0.25, 0.25, 0.3896], ["Zn", "2c", 0.25, 0.25, 0.7785]], "relaxed_in": "r²SCAN", "starting_structure": "a calculated one from the Alexandria database"}, "ground_state": {"method": "r²SCAN", "program": "our DFT code", "energy_above_hull_meV_per_atom": 89, "magnetic_order": "antiferromagnetic"}, "run_times": {"this_property": ["Our DFT code, r²SCAN single point with Bader charges (12 atoms, 512 k-points, spin-polarised): 59 s on 16 vCPUs (AMD EPYC)."]}}